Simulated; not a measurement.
{"formula": "YCoNiGe2", "space_group": "I-4m2", "property": "optical response and colour of a metal", "method": {"name": "r²SCAN", "program": "dft", "known_error": "In our tests on 21 metals, its reflectance near 633 nm missed the measured one by 4 percentage points in the median, but by 19 to 28 in copper, TiN and AuAl₂, and in an earlier test by 38 in VN."}, "notes": ["The spectrum is that of independent particles, without local fields or spin–orbit coupling. The free electrons' damping isn't calculated, but taken as 0.1 eV. The transitions between bands are smeared by 0.1 eV, and their lifetimes, which would smooth peaks and dips, are left out.", "A reflectance is a flat surface's at normal incidence, and the colour is that of its mirror reflection in daylight. They and ε are means over polarisations. The film is free-standing and has that mean ε, and the sunlight is AM1.5G. The sphere is far smaller than the wavelength, and a value for a range is a mean over photon energy. The dip is the lowest clear local minimum from 390 to 750 nm, and its place is only rough.", "These are the figures of the magnetic order that is given, and can change much with that order. The plasma energy and colour can be far off if the moments are false.", "The lowest plasmon is taken as the first energy at which ε₁ rises through zero with an ε₂ under 2, or under 5 if that zero is sharp. The strongest peak of energy loss can lie far higher. Over 8 eV ε₁ often grazes zero, so the plasmon can be many eV wide, and another zero could have counted. Its energy hasn't been tested against measurement.", "The remaining notes are on the crystal's structure and ground state.", "r²SCAN can give a metal moments that are too large, or that the real one lacks, and can choose the wrong order."], "values": {"unscreened_plasma_energy_of_free_electrons_eV": 4.94, "least_unscreened_plasma_energy_over_polarisations_eV": 4.4, "polarisation_of_plasmon_and_onset": "along c", "lowest_plasmon_eV": 16.93, "interband_onset_eV": null, "reflectance_percent": {"450 nm": 40, "550 nm": 38, "633 nm": 47, "650 nm": 48}, "permittivity_at_633_nm": {"ε1": -0.98, "ε2": 12}, "dip_in_reflectance": {"wavelength_nm": 490, "reflectance_percent": 36}, "interband_ε2": {"0.5 eV": 28, "0.75 eV": 25, "1 eV": 21, "1.25 eV": 15, "1.5 eV": 13, "2 eV": 11, "3 eV": 11, "5 eV": 8.9}, "plasmonic_quality_−ε1/ε2_at_633_nm": 0.08, "colour_CIELAB": {"L*": 69, "a*": 7, "b*": 0, "C*": 7}, "sunlight_absorbed_by_an_opaque_piece_percent": 48, "daylight_through_a_10_nm_film_percent": 40, "width_of_hyperbolic_range_eV": 0.0, "absorption_of_a_small_sphere_in_water_um2_per_um3": {"400 to 700 nm": 18, "700 to 1350 nm": 8.3}, "mean_interband_ε2_from_800_to_2500_nm": 20}, "structure": {"cell": {"a": 4.022, "c": 9.838}, "sites": [["Y", "2a", 0, 0, 0], ["Co", "2c", 0, 0.5, 0.25], ["Ni", "2d", 0, 0.5, 0.75], ["Ge", "4e", 0, 0, 0.3712]], "relaxed_in": "r²SCAN", "starting_structure": "a calculated one from the Alexandria database"}, "ground_state": {"method": "r²SCAN", "program": "dft", "energy_above_hull_meV_per_atom": 0, "magnetic_order": "ferromagnetic"}, "notes_on_the_results": {"notes": ["The free electrons' plasma energy is 4.94 eV (4.4 across c and 5.9 along c). The plasmon is given for light polarised along c, where the crystal conducts best. That polarisation's ε₁ first rises through zero at 1.95 eV, but with an ε₂ of 9.2 that is too damped to count as a plasmon. The lowest zero that is sharp, or has little loss, is the plasmon at 16.93 eV.", "For light polarised along c, the ε₂ of the transitions between bands is already over 1 at 0.3 eV, the lowest energy that is looked at, so no onset is given. A clear window, in which it stays under 1 just above the plasmon, is looked for only where the plasmon lies under 5 eV.", "At 633 nm, depending on the polarisation, it reflects 50% across c and 40% along c, a contrast of 9 points by the unrounded values.", "Between 0.5 and 5 eV, a small sphere of it in water absorbs with its most prominent peak at 2.09 eV, where its cross-section for each volume is 18 μm² per μm³ and ε is 1.9 + 8.6i for the polarisation that absorbs most. By 5 eV that cross-section has risen further, to 43. The sphere's plasmon needs ε₁ near −3.5 and a small ε₂.", "From 1.42 eV to 1.83 eV, ε₁ is negative for one polarisation and positive for another, and that is the widest of several such stretches. But to count as hyperbolic it has to be larger in size than ε₂ in both, and no such range is 0.05 eV wide. Within that stretch it comes nearest at 1.56 eV, where ε is 2.1 + 16i across c and −4.6 + 11i along c."]}, "run_times": {"this_property": ["r²SCAN single point with independent-particle optics (5 atoms, 1,152 k-points, 288-point k-mesh for the optics, 79 bands, k·p interpolation between the k-points, spin-polarised): 50 s on 4 vCPUs (AMD EPYC)."]}}